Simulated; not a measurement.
{"formula": "Sr2SnO4", "space_group": "I4/mmm", "property": "point defect", "of": {"defect": "Cr on Sn's site"}, "method": {"name": "r²SCAN supercell at one k-point, searched from several starting structures in PBEsol, corrected for its size, and set against HSE06's band edges", "program": "VASP 6.6.1, with our DFT code for the band edges and the permittivity, and pydefect 0.10.1 for the correction", "known_error": "Twenty-nine levels of Ti to Cu, nearly all in tetrahedral semiconductors, were 0.2 eV from measured ones on average, but both in gaps of over 3.5 eV were 0.8 too high; formation energies were 0.5 eV off for Schottky and Frenkel pairs, nearly all in halides, and a like calculation of neutral oxygen vacancies was 0.8 eV off."}, "notes": ["Charges from +2 to −2 were calculated, in a supercell of 63 atoms whose images lie 10.7 Å apart. There, at one mean-value k-point, away from Γ, VASP relaxed 25 defect structures with PBEsol, and then, with r²SCAN, the best at each charge that the defect held. A relaxation stops, often at its first step in the second functional, once it is predicted to gain under 4 meV more in the first or 8 meV in the second, and that gain is counted. One that runs out of steps may have up to 50 meV left. The size correction (after Kumagai and Oba) uses a static permittivity of 12 to 28 by axis.", "Only the nearest neighbours are listed, so longer bonds may be left out.", "The remaining notes are on the crystal's structure and ground state.", "The gap in r²SCAN is typically 20 to 30% too narrow, by our tests."], "caution": "Some of these results are doubtful; see the notes after them.", "values": {"stable_charges": null, "transition_levels": null, "formation_energy_with_fermi_level_at_valence_band_top_eV": null, "formation_energy_with_fermi_level_in_mid_gap_eV": null}, "structure": {"cell": {"a": 4.057, "c": 12.622}, "sites": [["Sr", "4e", 0, 0, 0.3537], ["Sn", "2a", 0, 0, 0], ["O", "4c", 0, 0.5, 0], ["O", "4e", 0, 0, 0.1633]], "relaxed_in": "r²SCAN", "starting_structure": "a calculated one from the Materials Project"}, "ground_state": {"method": "r²SCAN", "program": "our DFT code", "energy_above_hull_meV_per_atom": 6, "magnetic_order": "none"}, "notes_on_the_results": {"notes": ["The band edges are HSE06's, by our DFT code, 4.5 eV apart. Aligned by the mean electrostatic potential, HSE06's valence-band top lies 0.77 eV below r²SCAN's, and its conduction-band bottom 0.14 eV above r²SCAN's, whose gap is 3.60 eV with the supercell's settings. These values leave out spin–orbit coupling, which hardly changes the ground state's gap. Unless it is said below, a deep level stays put while those edges move, so its depth changes by that edge's shift.", "The defect's levels aren't settled, since at a charge of −2 a run didn't finish or didn't settle.", "The study goes on without counting those runs of the defect, so none of the numbers below is settled. That leaves no calculated state at a charge of −2, though one there may be stable. It may lie far lower, so any formation energy below may be far too high, and any charge beyond those that were calculated is a guess. As the Fermi level rises through the gap, the defect's charge goes from +2 to +1, then 0, then −1. (+2/+1) lies 0.89 eV above the valence-band top and 3.62 eV below the conduction-band bottom. (+1/0) lies 1.53 eV above the valence-band top and 2.98 eV below the conduction-band bottom. (0/−1) lies 2.35 eV above the valence-band top and 2.16 eV below the conduction-band bottom.", "At a charge of +2, it has 6 O at 1.85 Å, where Sn had 6 O at 2.03 to 2.06 Å. At a charge of +1, with one unpaired electron and 80% of the atoms' spin on one Cr, it has 6 O at 1.83 to 1.91 Å, where Sn had 6 O at 2.03 to 2.06 Å. At a charge of 0, with two unpaired electrons and 92% of the atoms' spin on one Cr, it has 6 O at 1.93 to 1.96 Å, where Sn had 6 O at 2.03 to 2.06 Å. At a charge of −1, with three unpaired electrons and 97% of the atoms' spin on one Cr, it has 6 O at 1.98 to 2.04 Å, where Sn had 6 O at 2.03 to 2.06 Å.", "Formation energy, not settled: 0.20 eV with the Fermi level in mid-gap (−2.22 eV at the valence-band top and −1.96 eV at the conduction-band bottom), under the conditions of growth that favour the defect most, with chemical potentials, counted from the elements at 0 K, of −3.11 eV for Cr and −1.92 eV for Sn, in equilibrium with solid Sr₂CrO₄ from the Materials Project. Where the energy is below zero, the defect would form until it had moved the Fermi level.", "At a charge of −1 the defect can capture a hole from the valence-band top, which frees 2.35 eV. Its luminescence isn't settled, since its levels aren't, so these numbers are only for information. The atoms then move, by 1.7 amu^½ Å in mass-weighted distance, and give 0.92 eV to phonons, so the emission peaks at 1.43 eV. Of that relaxation, 0.44 eV is the correction for the cell's size, mostly for the ions' polarisation beyond it. The motion and its forces are only those within the cell. By the forces that set off that motion, the phonons' mean energy is 69 meV, and so the Huang–Rhys factor is 13. That makes the band 0.59 eV wide at half its height in the cold, and 0.63 eV at 300 K. The two states' parabolas cross 0.56 eV up, which is the classical barrier to capture without light. Any error in HSE06's gap passes into these energies.", "At a charge of −2 at least one starting structure didn't settle, or rearranged the whole cell, and is left out. Where Cr has a partly filled d or f shell, its levels are less sure, since r²SCAN misplaces such a shell.", "The remaining notes are on the crystal's structure and ground state.", "The crystal lies 6 meV per atom above another structure of this formula, one from the Materials Project in space group P4_2/ncm."]}, "run_times": {"this_property": ["Our DFT code, r²SCAN single point (7 atoms, 100 k-points): 3 s on 4 vCPUs (AMD EPYC).", "Our DFT code, HSE06 single point with band energies (7 atoms, 75 k-points, bands at 2 k-points): 16 s on 16 vCPUs (AMD EPYC).", "Our DFT code, r²SCAN single point with band energies (7 atoms, 243 k-points, bands at 4 k-points): 4 s on 4 vCPUs (AMD EPYC).", "Our DFT code, r²SCAN DFPT Γ-point phonons, permittivity and Born charges with their ground state (7 atoms, 100 k-points, further k-points of its own for the field's response): 16 s on 4 vCPUs (AMD EPYC).", "pydefect, finite-size charge corrections, 21 runs: 2 to 4 s each on 4 vCPUs (AMD EPYC), summing to 57 s.", "Its runs, timed or not, include those on the perfect crystal, and any on an element, but not those behind its hull of competing phases."]}}